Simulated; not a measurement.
{"material": "amorphous Y₄₅Si₃₇Mg₁₈ oxide", "family": "silicate, aluminate and oxynitride glasses", "design": {"Al": 0, "Mg": 18, "Sr": 0, "La": 0, "Y": 45, "Sc": 0, "Ta": 0, "Ti": 0, "nitrogen": 0}, "nominal_atomic_percent": {"Y": 17.34, "Si": 14.26, "Mg": 6.94, "O": 61.46}, "method": "A learned potential (a NEP fitted to r²SCAN) cooled 16 melts of about 401 atoms from 3732 K at 7 K/ps in LAMMPS. Anions were kept from pairing in the melts, and any percentage of N in the name is of the anions. The densities and neighbours are the potential's, at 300 K, over the 16 that stayed amorphous. The mean coordination counts the anions around a cation, which lie within 2.7 Å of Mg, 2.1 Å of Si and 3 Å of Y. The neighbours are counted in the same way. The rest are means over small cells, which the potential quenched faster. r²SCAN in the DFT code relaxed the atoms without spin, in a cell whose volume the potential had set, and HSE06 was run on the result. A gap lies between a cell's highest filled and lowest empty levels at Γ, so tail and defect states count. The formation energy is from the elements' crystals and O₂ and N₂ molecules, with no correction. The quench is many orders of magnitude faster than any real melt's, and the glass has no hydrogen or pores, so a deposited film may be denser or lighter. This composition may crystallise or unmix when it is really melted.", "check_against_measurements": {"summary": "This method's density was compared with 56 measurements on bulk silicate, aluminate and oxynitride glasses, of which 23 were new after the potential's last refit. It was 4% low on average and 11% low at worst, in the only glass with Ta, and a change between two glasses was off by 3.7% (root mean square). Only one glass had Ti, and every one with nitrogen also had Mg, Sr, Sc, Y or La. The number density is the same quantity over the known mean mass, so it has the same errors. No deposited film was compared, and nor was any gap, formation energy or coordination number.", "properties": {"density": {"bar": "met", "least_change_taken_as_resolved": "8%"}, "number density": {"bar": "met", "least_change_taken_as_resolved": "8%"}}}, "density_g_per_cm3": {"mean": 3.926, "standard_error": 0.012}, "atoms_per_nm3": {"mean": 76.39, "standard_error": 0.219}, "mean_coordination": {"mean": 5.398, "standard_error": 0.017}, "formation_energy_ev_per_atom": {"mean": -3.349, "standard_error": 0.005}, "r2scan_gap_ev": {"mean": 4.501, "standard_error": 0.118}, "hse06_gap_ev": {"mean": 5.548, "standard_error": 0.119}, "each_glass_density_g_per_cm3": [3.91, 4.048, 3.857, 3.98, 3.931, 3.95, 3.962, 3.887, 3.898, 3.917, 3.928, 3.891, 3.959, 3.902, 3.874, 3.914], "neighbours": {"Mg": {"O": {"number": 4.975, "distance_angstrom": 2.091}}, "Si": {"O": {"number": 4.0, "distance_angstrom": 1.638}}, "Y": {"O": {"number": 6.716, "distance_angstrom": 2.373}}}, "small_cells": {"asked": 6, "relaxed": 6, "with_hse06": 6, "whose_relaxation_ended_early": 0, "with_crystalline_order": 0}, "run_times": ["a learned potential's quench at 7 K/ps in LAMMPS, 4 melts to a run, 4 runs (397 to 402 atoms): 3,926 to 4,153 s each on 4 vCPUs (AMD EPYC).", "a learned potential's quench of 6 small cells in LAMMPS (80 atoms): 222 s on 4 vCPUs (Intel Xeon).", "r²SCAN relaxation, 6 runs (80 to 81 atoms): 33 to 63 s each on 16 vCPUs (AMD EPYC, Intel Xeon).", "r²SCAN single point, 6 runs (80 to 81 atoms): 6 to 14 s each on 16 vCPUs (AMD EPYC, Intel Xeon).", "HSE06 single point, 6 runs (80 to 81 atoms): 14 to 32 s each on 16 vCPUs (AMD EPYC, Intel Xeon)."]}